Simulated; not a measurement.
{"formula": "C12H11IN2S", "space_group": "Cc", "property": "orbital make-up of the electronic states", "method": {"name": "r²SCAN+rVV10, with Löwdin's projections of the states", "program": "our DFT code", "known_error": "In our tests on 61 crystals, our DFT code and VASP agreed within 0.05 eV on a centre and 1 point on a share nine times in ten, but another choice of orbitals often changes a share by 10 to 60% of itself, and typically moves a centre by 0.1 eV, or by 0.3 for an early metal's d and 0.7 for a metal's p."}, "notes": ["Our DFT code projects the states on free atoms' orbitals, made orthogonal by Löwdin's method, and our own script averages over energy, so counts and shares are approximate.", "A shell's centre is the mean energy of the middle 80% of its filled states, over all its element's atoms, and its marks are the means around their 10% and 90% points. Its count includes its share of the bonds, so a formally empty shell has one too.", "Energies are from the valence-band top, and states are counted down to −12 eV. A shell may have gaps between its marks, so its centre is a mean and needn't be a level. Weight in a distant band can pull a mark far out, and the centre too.", "The shares of the highest filled and the lowest empty state are means over any states that are degenerate with them. Those within 0.3 eV can differ, since a flatter band nearby can outweigh that state.", "The rest of the states lies in shells that aren't named, such as most elements' outer s, or in no orbital, as between the atoms.", "These states are calculated without spin–orbit coupling, which would split I 5p.", "The remaining notes are on the crystal's structure and ground state.", "In a crystal of molecules, the gap in r²SCAN+rVV10 was typically 35 to 45% narrower than by G₀W₀ in our tests.", "With spin–orbit coupling a gap in r²SCAN+rVV10 is usually too narrow, so it needn't be nearer the real one than the gap without."], "caution": "Some of these results are doubtful; see the notes after them.", "structure": {"cell": {"a": 6.217, "b": 29.583, "c": 7.286, "beta": 115.3}, "sites": [["C", "4a", 0, 0.0055, 0], ["C", "4a", -0.0012, 0.294, 0.1442], ["C", "4a", 0.0508, 0.4759, 0.9407], ["C", "4a", 0.0619, 0.3784, 0.0955], ["C", "4a", 0.0714, 0.2559, 0.0853], ["C", "4a", 0.0938, 0.4783, 0.4346], ["C", "4a", 0.1871, 0.3969, 0.9984], ["C", "4a", 0.2074, 0.3228, 0.9777], ["C", "4a", 0.233, 0.4444, 0.9788], ["C", "4a", 0.3179, 0.4635, 0.4618], ["C", "4a", 0.401, 0.3635, 0.7965], ["C", "4a", 0.4592, 0.4597, 0.0108], ["H", "4a", 0.0399, 0.2211, 0.1102], ["H", "4a", 0.0855, 0.1472, 0.3805], ["H", "4a", 0.1036, 0.0644, 0.5501], ["H", "4a", 0.1749, 0.0175, 0.0243], ["H", "4a", 0.3088, 0.3418, 0.6648], ["H", "4a", 0.3532, 0.4279, 0.4514], ["H", "4a", 0.3956, 0.2019, 0.7309], ["H", "4a", 0.3963, 0.3978, 0.7434], ["H", "4a", 0.3748, 0.0361, 0.4133], ["H", "4a", 0.4525, 0.046, 0.908], ["H", "4a", 0.4766, 0.1065, 0.6817], ["N", "4a", 0.0769, 0.3322, 0.0809], ["N", "4a", 0.2764, 0.3615, 0.9253], ["S", "4a", 0.2399, 0.2662, 0.9505], ["I", "4a", 0.234, 0.1435, 0.9569]], "relaxed_in": "r²SCAN+rVV10", "starting_structure": "a measured one from the Crystallography Open Database"}, "values": {"filled_shells": {"C 2p": {"electrons_per_atom": 2.8, "centre_eV": -5.45, "lower_mark_eV": -9.9, "upper_mark_eV": -1.3}, "H 1s": {"electrons_per_atom": 0.7, "centre_eV": -6.44, "lower_mark_eV": -10.3, "upper_mark_eV": -3.5}, "N 2p": {"electrons_per_atom": 3.0, "centre_eV": -7.09, "lower_mark_eV": -11.4, "upper_mark_eV": -2.4}, "S 3p": {"electrons_per_atom": 3.7, "centre_eV": -4.59, "lower_mark_eV": -8.5, "upper_mark_eV": -1.3}, "I 5p": {"electrons_per_atom": 5.8, "centre_eV": -0.23, "lower_mark_eV": -0.3, "upper_mark_eV": -0.1}}, "shares_within_0.3_eV_of_the_valence_band_top_percent": {"I 5p": 92, "C 2p": 4, "S 3p": 1, "the rest": 2}, "shares_within_0.3_eV_of_the_conduction_band_bottom_percent": {"C 2p": 83, "S 3p": 5, "N 2p": 4, "H 1s": 1, "the rest": 7}, "shares_of_the_highest_filled_state_percent": {"I 5p": 95, "C 2p": 3, "S 3p": 1, "N 2p": 1, "the rest": 1}, "shares_of_the_lowest_empty_state_percent": {"C 2p": 89, "N 2p": 3, "H 1s": 2, "the rest": 6}}, "ground_state": {"method": "r²SCAN+rVV10", "program": "our DFT code", "energy_above_hull_meV_per_atom": 228, "magnetic_order": "none"}, "notes_on_the_results": {"notes": ["What a shell has below the lowest energy that is counted, as in the 2s bands of N, O and F, is left out, so its count can be short. That limit may run through a band here, so the marks and centres of H 1s and N 2p may depend on it.", "The remaining notes are on the crystal's structure and ground state.", "Its volume ends 5% smaller than in the measured structure from which it began. The calculation leaves out thermal and zero-point expansion."]}, "run_times": {"this_property": ["Our DFT code, r²SCAN+rVV10 single point with density of states (54 atoms, 100 k-points, 900-point k-mesh for the density of states): 11 min on 16 vCPUs (Intel Xeon)."]}}